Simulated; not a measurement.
{"material": "amorphous SiO₂/largely crystalline HfO₂ with an oxide layer of 75% Nb and 25% Sn", "family": "dipole layers between amorphous silica and largely crystalline hafnia", "design": {"dopant": "Nb", "codopant": "Sn", "share": 25}, "added_cations_1e14_per_cm2": {"Nb": 5.44, "Sn": 1.81}, "method": "Learned potentials made this structure. NEP89 quenched the two films, and PET-MAD relaxed them, and then, with every mass set to 25 u, melted the middle of the stack at 5000 K, held it at 3200 K for 4.5 ps, cooled it to 1400 K in 9 ps and then to 100 K, and relaxed it. r²SCAN at 500 eV (PAW, Γ point, dipole correction) then relaxed it for up to 12 steps, towards 0.12 eV/Å. Atoms tagged 0 stayed where the potentials put them, and those tagged 2 moved as one body. The undoped stacks' and crystalline oxides' values were calculated beforehand in the DFT code, with the same PAW files. A threshold shift is the vacuum step of a blank, which is the same stack with a layer of HfO₂, less this stack's.", "check_against_measurements": "This method missed its check: for six elements, differences between mean shifts were 0.32 V off, where 0.25 was allowed and predicting no change gives 0.44. That supports a large change's direction, and not its size. The other quantities are unchecked. No measured shift was compared for Nb. No measured shift was compared for Sn.", "limits": "There is no silicon channel, gate metal or fixed charge, and the layer was put at the interface by hand. The potentials have no explicit long-range electrostatics. PET-MAD's energies favour large dipoles more than r²SCAN's do, so it probably exaggerates differences between layers. The slab's free faces can set its gap. The melt's height is fixed by an assumed volume for each oxide, which the added thickness mostly repeats.", "note": "This is one small glass. Its step scatters from glass to glass by 0.6 to 1.2 V, depending on the layer, so only the mean of many is a prediction. A state's shares are as the DFT code divides it among the atoms, and another division would give other shares.", "zero_of_the_shifts": "The blank only adds HfO₂ to HfO₂, which should shift nothing, yet its vacuum step lies 0.26 ± 0.05 V from that of the stack with no layer, for an unknown cause. So the zero of these shifts is unsure by about that much, and those from the blank were mostly more negative than the measured ones. This layer's mean shift is negative from the blank and positive from the stack with no layer, so the calculation doesn't show which way it moves a threshold.", "threshold_shift_of_all_cells_V": {"mean": -0.261, "standard_error": 0.077, "cells": 123, "mean_from_the_stack_with_no_layer": 0.012}, "r2SCAN": {"vacuum_step_hafnia_less_silica_eV": -0.722, "slab_gap_eV": 2.535, "highest_filled_state_shares": {"O": 0.93, "Si": 0.0, "Hf": 0.07, "Nb": 0.0, "Sn": 0.0}, "lowest_empty_state_shares": {"O": 0.33, "Si": 0.01, "Hf": 0.03, "Nb": 0.63, "Sn": 0.01}, "threshold_shift_V": -0.968, "largest_force_left_eV_per_angstrom": 0.118, "dopants": {"Nb": {"effective_coordination_number": 4.55, "oxygen_bond_angstrom": 1.918, "share_of_its_oxygens_on_Si": 0.15, "share_of_its_oxygens_on_Hf": 0.69}, "Sn": {"effective_coordination_number": 5.33, "oxygen_bond_angstrom": 2.039, "share_of_its_oxygens_on_Si": 0.27, "share_of_its_oxygens_on_Hf": 0.64}}, "Si_O_Si_bridges": 44, "oxygens_on_one_Si": 8, "O_O_bonds": 0}, "structure_from_the_learned_potentials": {"cell_angstrom": [10.5, 10.5, 30.0], "elements": "O O O O O O O O O Si O O Si Si O Si Si Si O O O O O O O Si O O O O O Si O O O O O O O O O O Si Si Si O Si O O O Si O O O Si Si O O Si Si Si O Si O Si Si O O Si O Si Si O Hf O O O O O O O Hf Hf O O O Hf Hf O Hf O O O Hf Hf O Hf O O O Hf O O O O O O Hf O O O O Hf O O Hf O Hf Hf O O O O Hf O Hf O O O O O Hf O Hf Hf O Hf Hf O Hf O Hf O O O O O Nb O Nb Nb O O O O O O O O Sn O O Nb Nb O Nb O O Sn O O", "tags": "100100010010101110101101110110001101111000110010000000101110111110110000222121121221112121122211111112121211212221111122122112111222221221222122111111111111111111111111111", "positions_angstrom": [[1.39, 1.48, 10.638], [7.977, 2.748, 7.104], [0.426, 9.484, 7.687], [5.243, 7.606, 13.179], [2.584, 2.646, 5.977], [4.185, 0.449, 6.438], [9.515, 9.741, 5.5], [9.252, 5.475, 12.768], [2.039, 4.202, 8.003], [7.746, 1.691, 8.3], [1.41, 8.75, 10.67], [6.371, 1.012, 7.843], [2.7, 1.28, 9.691], [0.568, 9.525, 6.06], [5.002, 4.347, 11.178], [5.358, 5.277, 9.912], [9.13, 3.881, 12.651], [9.56, 9.828, 8.474], [5.742, 9.152, 10.983], [1.297, 8.131, 5.563], [8.646, 6.156, 10.325], [3.583, 10.486, 10.055], [8.597, 4.931, 5.863], [5.28, 8.256, 16.207], [7.765, 2.107, 9.877], [1.107, 2.451, 11.92], [0.085, 3.268, 6.475], [7.59, 7.618, 12.27], [5.904, 6.613, 10.633], [8.351, 9.051, 7.719], [9.152, 0.88, 8.304], [5.559, 10.349, 7.096], [1.989, 3.742, 12.248], [9.461, 3.342, 14.167], [2.138, 6.81, 7.739], [1.335, 1.548, 13.324], [9.481, 9.357, 10.004], [5.763, 1.751, 11.325], [10.098, 3.01, 11.693], [9.245, 4.48, 8.447], [2.243, 1.184, 8.129], [7.773, 6.522, 7.814], [8.836, 6.712, 11.82], [2.3, 7.421, 10.95], [9.147, 3.828, 6.939], [1.614, 5.299, 5.68], [4.571, 2.818, 11.457], [8.038, 7.598, 5.477], [1.598, 0.23, 5.727], [6.657, 4.666, 9.074], [1.607, 3.85, 6.485], [4.051, 5.562, 8.997], [10.165, 6.702, 6.843], [6.602, 9.758, 5.956], [7.328, 2.064, 11.433], [1.216, 6.734, 6.404], [9.938, 0.426, 14.815], [1.804, 6.059, 10.175], [4.562, 9.229, 9.844], [2.69, 1.112, 6.56], [6.06, 7.758, 11.764], [10.092, 7.703, 12.042], [10.452, 9.072, 11.239], [3.682, 7.907, 10.25], [0.546, 0.148, 13.693], [8.066, 5.465, 8.994], [3.605, 2.536, 10.169], [7.945, 1.065, 12.564], [8.619, 6.443, 6.441], [5.19, 9.317, 8.328], [2.451, 5.576, 8.751], [8.099, 9.102, 6.107], [5.462, 3.939, 22.705], [3.992, 7.44, 24.093], [2.697, 2.193, 24.468], [1.009, 5.501, 17.147], [5.139, 9.189, 24.518], [1.522, 5.607, 20.782], [6.222, 7.546, 18.966], [7.992, 3.941, 22.515], [5.23, 5.627, 16.873], [6.579, 5.689, 22.996], [1.328, 2.193, 22.993], [1.85, 3.022, 18.545], [6.586, 5.697, 20.855], [0.053, 2.702, 16.588], [1.329, 9.191, 22.99], [5.329, 5.75, 19.161], [10.39, 2.189, 24.519], [0.056, 2.109, 18.585], [6.829, 9.216, 20.962], [2.698, 9.194, 24.465], [2.696, 5.696, 24.466], [3.992, 0.44, 24.095], [2.61, 3.954, 20.343], [1.556, 9.174, 20.858], [8.14, 4.175, 20.384], [7.141, 0.26, 15.648], [1.568, 0.423, 18.851], [6.648, 10.243, 18.578], [6.948, 4.481, 16.606], [2.742, 7.441, 22.508], [9.777, 0.654, 19.812], [5.137, 5.689, 24.518], [9.804, 3.492, 19.619], [7.946, 5.692, 24.472], [3.864, 9.286, 19.79], [3.132, 5.522, 16.824], [0.212, 3.942, 22.706], [3.646, 7.031, 18.384], [0.213, 7.442, 22.705], [10.39, 9.191, 24.518], [9.243, 7.441, 24.098], [1.632, 2.189, 20.949], [3.758, 4.424, 18.53], [2.962, 3.872, 14.015], [7.057, 4.62, 18.619], [7.795, 0.377, 20.292], [3.991, 3.939, 24.096], [7.992, 0.441, 22.514], [10.374, 7.326, 15.383], [7.948, 2.193, 24.473], [7.994, 7.44, 22.514], [2.888, 0.521, 20.424], [9.091, 5.864, 20.623], [6.58, 2.192, 22.998], [8.203, 1.693, 18.111], [3.974, 5.724, 20.64], [8.946, 5.096, 16.434], [2.742, 0.442, 22.509], [5.464, 0.442, 22.706], [9.245, 0.44, 24.097], [0.213, 0.441, 22.702], [1.327, 5.693, 22.992], [2.654, 7.275, 20.278], [5.139, 2.19, 24.523], [6.58, 9.191, 22.995], [5.036, 9.007, 18.167], [5.466, 7.44, 22.705], [9.242, 3.94, 24.1], [7.948, 9.194, 24.471], [7.885, 7.389, 20.328], [2.74, 3.942, 22.511], [10.389, 5.692, 24.52], [4.555, 0.533, 17.395], [6.887, 5.932, 15.01], [7.427, 2.757, 15.682], [6.679, 1.209, 17.181], [8.783, 7.046, 18.244], [5.353, 6.879, 14.962], [10.318, 7.21, 17.394], [2.281, 7.12, 12.567], [10.364, 10.272, 12.277], [10.317, 9.148, 17.523], [1.442, 9.348, 14.126], [3.998, 5.459, 14.657], [1.034, 7.572, 18.945], [1.262, 5.102, 14.539], [7.644, 3.545, 12.1], [8.299, 1.445, 14.473], [3.004, 3.471, 16.064], [7.119, 2.189, 20.808], [1.442, 7.443, 14.324], [10.455, 4.322, 15.787], [2.64, 7.3, 15.675], [0.279, 9.468, 19.35], [5.611, 2.87, 17.236], [4.212, 2.725, 13.037], [3.699, 2.407, 17.776], [3.991, 2.055, 19.808], [9.25, 8.889, 20.259]]}, "structure_after_r2SCAN": {"cell_angstrom": [10.5, 10.5, 30.0], "elements": "O O O O O O O O O Si O O Si Si O Si Si Si O O O O O O O Si O O O O O Si O O O O O O O O O O Si Si Si O Si O O O Si O O O Si Si O O Si Si Si O Si O Si Si O O Si O Si Si O Hf O O O O O O O Hf Hf O O O Hf Hf O Hf O O O Hf Hf O Hf O O O Hf O O O O O O Hf O O O O Hf O O Hf O Hf Hf O O O O Hf O Hf O O O O O Hf O Hf Hf O Hf Hf O Hf O Hf O O O O O Nb O Nb Nb O O O O O O O O Sn O O Nb Nb O Nb O O Sn O O", "tags": "100100010010101110101101110110001101111000110010000000101110111110110000222121121221112121122211111112121211212221111122122112111222221221222122111111111111111111111111111", "positions_angstrom": [[1.306, 1.424, 10.564], [7.977, 2.748, 7.104], [0.426, 9.484, 7.687], [5.102, 7.593, 13.038], [2.584, 2.646, 5.977], [4.185, 0.449, 6.438], [9.515, 9.741, 5.5], [9.147, 5.447, 12.721], [2.039, 4.202, 8.003], [7.746, 1.691, 8.3], [1.354, 8.747, 10.628], [6.371, 1.012, 7.843], [2.659, 1.268, 9.68], [0.568, 9.525, 6.06], [4.961, 4.341, 11.15], [5.356, 5.273, 9.9], [8.995, 3.86, 12.521], [9.56, 9.828, 8.474], [5.738, 9.172, 10.939], [1.297, 8.131, 5.563], [8.649, 6.186, 10.307], [3.557, 10.492, 10.06], [8.597, 4.931, 5.863], [4.941, 8.212, 16.013], [7.726, 2.138, 9.84], [0.949, 2.439, 11.78], [0.085, 3.268, 6.475], [7.542, 7.638, 12.251], [5.905, 6.62, 10.585], [8.351, 9.051, 7.719], [9.152, 0.88, 8.304], [5.559, 10.349, 7.096], [1.824, 3.748, 12.033], [9.31, 3.255, 14.002], [2.138, 6.81, 7.739], [1.184, 1.604, 13.235], [9.429, 9.304, 9.979], [5.667, 1.736, 11.218], [9.949, 3.006, 11.53], [9.245, 4.48, 8.447], [2.243, 1.184, 8.129], [7.773, 6.522, 7.814], [8.783, 6.726, 11.814], [2.265, 7.43, 10.904], [9.147, 3.828, 6.939], [1.614, 5.299, 5.68], [4.494, 2.815, 11.385], [8.038, 7.598, 5.477], [1.598, 0.23, 5.727], [6.657, 4.666, 9.074], [1.607, 3.85, 6.485], [4.051, 5.562, 8.997], [10.165, 6.702, 6.843], [6.602, 9.758, 5.956], [7.223, 2.055, 11.361], [1.216, 6.734, 6.404], [9.788, 0.43, 14.72], [1.775, 6.062, 10.148], [4.54, 9.243, 9.83], [2.69, 1.112, 6.56], [6.02, 7.769, 11.712], [10.052, 7.712, 12.072], [10.404, 9.065, 11.213], [3.654, 7.924, 10.226], [0.419, 0.179, 13.622], [8.066, 5.465, 8.994], [3.517, 2.56, 10.108], [7.858, 1.039, 12.44], [8.619, 6.443, 6.441], [5.19, 9.317, 8.328], [2.451, 5.576, 8.751], [8.099, 9.102, 6.107], [4.882, 3.802, 22.373], [3.412, 7.303, 23.76], [2.117, 2.056, 24.135], [0.642, 5.422, 16.976], [4.559, 9.052, 24.186], [0.988, 5.473, 20.427], [5.713, 7.44, 18.702], [7.412, 3.804, 22.183], [4.843, 5.552, 16.627], [5.999, 5.552, 22.664], [0.748, 2.055, 22.66], [1.454, 2.883, 18.241], [6.07, 5.55, 20.55], [-0.366, 2.628, 16.402], [0.749, 9.054, 22.658], [4.854, 5.636, 18.888], [9.81, 2.052, 24.187], [-0.357, 2.014, 18.383], [6.252, 9.098, 20.627], [2.118, 9.057, 24.133], [2.116, 5.558, 24.134], [3.412, 0.302, 23.763], [2.105, 3.857, 20.027], [1.002, 9.047, 20.532], [7.654, 4.037, 20.086], [6.89, 0.199, 15.352], [1.036, 0.253, 18.515], [6.248, 10.161, 18.247], [6.594, 4.414, 16.341], [2.162, 7.304, 22.176], [9.25, 0.54, 19.49], [4.557, 5.552, 24.186], [9.349, 3.415, 19.35], [7.366, 5.555, 24.139], [3.328, 9.169, 19.462], [2.731, 5.433, 16.563], [-0.368, 3.805, 22.374], [3.138, 6.868, 18.109], [-0.367, 7.305, 22.373], [9.81, 9.054, 24.186], [8.663, 7.304, 23.766], [1.052, 2.054, 20.581], [3.361, 4.275, 18.26], [2.721, 3.786, 13.833], [6.621, 4.518, 18.333], [7.287, 0.23, 20.023], [3.411, 3.802, 23.764], [7.412, 0.304, 22.181], [10.097, 7.242, 15.121], [7.368, 2.056, 24.14], [7.414, 7.303, 22.181], [2.338, 0.382, 20.106], [8.571, 5.737, 20.354], [6.0, 2.054, 22.666], [7.779, 1.685, 17.748], [3.451, 5.61, 20.354], [8.659, 5.086, 16.204], [2.162, 0.304, 22.177], [4.884, 0.304, 22.373], [8.665, 0.302, 23.764], [-0.367, 0.304, 22.369], [0.747, 5.556, 22.66], [2.125, 7.147, 19.959], [4.559, 2.053, 24.19], [6.0, 9.054, 22.663], [4.612, 8.951, 17.922], [4.886, 7.303, 22.372], [8.662, 3.803, 23.767], [7.368, 9.056, 24.138], [7.387, 7.264, 20.032], [2.16, 3.804, 22.179], [9.809, 5.554, 24.188], [4.15, 0.456, 17.107], [6.598, 5.91, 14.839], [7.071, 2.755, 15.326], [6.296, 1.127, 16.856], [8.235, 6.927, 17.985], [5.038, 6.817, 14.795], [9.778, 7.04, 17.123], [2.192, 7.116, 12.502], [10.276, 10.309, 12.186], [9.716, 8.98, 17.213], [1.292, 9.367, 14.043], [3.736, 5.381, 14.408], [0.483, 7.455, 18.641], [1.065, 5.05, 14.426], [7.498, 3.548, 12.012], [8.141, 1.416, 14.35], [2.618, 3.351, 15.836], [6.593, 2.053, 20.47], [1.197, 7.445, 14.161], [10.193, 4.255, 15.624], [2.399, 7.246, 15.49], [-0.273, 9.343, 19.014], [5.223, 2.781, 16.881], [4.053, 2.668, 12.926], [3.331, 2.304, 17.516], [3.511, 1.877, 19.541], [8.701, 8.808, 19.981]]}, "run_times": ["melt and quench of 2 cells with the learned potential PET-MAD, 64 runs (171 atoms): 3,361 to 6,929 s each on 4 vCPUs (AMD EPYC, Intel Xeon).", "r²SCAN relaxation, 128 runs (171 atoms): 155 to 892 s each on 16 vCPUs (AMD EPYC, Intel Xeon).", "HSE06 single point, 4 runs (171 atoms): 633 to 824 s each on 16 vCPUs (AMD EPYC, Intel Xeon)."]}